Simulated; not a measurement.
{"subject": "Segregation of Bi to the coincidence interface of Cu(111) with O-terminated α-quartz SiO2(0001)", "series": ["Guests at the coincidence interface of Cu(111) with O-terminated α-quartz SiO2(0001), in which the guest changes", "Bi at the interfaces of Cu (fcc), in which the other material or the faces that meet changes"], "method": "Plane-wave PAW r²SCAN, at a cutoff of 540 eV, with no spin–orbit coupling, zero-point energy or entropy. The periodic cell has 138 sites and one guest for every 0.66 nm² of the interface, 8.8 Å from its images. Its size is fixed, and its second interface, whose atoms are held, is 14.3 Å away across the Cu. The learned potential PET-MAD proposed forms at the interface from 24 starts. r²SCAN relaxed 7 of those forms, mostly the likeliest to be lowest. The perfect crystal, in a cell of 108 sites, was searched likewise. The starts had the guest both on sites and in holes, and an atom that it replaces goes to the perfect crystal. A guest beside a vacancy wasn't tried, and a large one may lie lower there. Nor was it tried on the sites of the SiO2 or inside that, where it may lie lower. Relaxations ran to 0.015 eV/Å, looser than the program's default, on 6 k-points with a Gaussian smearing of 0.25 eV. Each energy is a single point on 36 k-points, at a smearing of 0.15 eV, with a search for lower electronic states, extrapolated to no smearing. In those the program solves a few k-points and interpolates to the rest, which isn't its default, and the search's trials take a coarser mesh. The other cells' meshes are about as dense. The other methods are such single points on r²SCAN's lowest structures, scaled to their own volume of Cu: PBEsol (510 eV, lengths × 0.9964) and RPBE (510 eV, lengths × 1.0269). Neighbours are an element's atoms up to 1.25 times as far as its nearest. A segregation energy is a form's energy less that of the guest's lowest form in the perfect crystal, so a negative one means that the interface binds it. Whether the guest would dissolve or precipitate isn't tested.", "known_errors": "In our tests on 6 cases at interfaces, twice the area moved the lowest segregation energy by 0.04 eV on average (8% of the mean size, and at most 0.11 eV), and the change in the work of separation by 0.07 eV on average (8% of the mean size, and at most 0.18 eV). Harder searches on other potentials found a form over 0.05 eV lower, in the bulk or at the interface, in none of 20 random cases, and on the faces in 4 of 20. None of those tests had a compound wire or SiO2. ", "lab_check": "Too few measurements could be compared to pass or fail our segregation energies at interfaces. Against the only one, a loosely measured enthalpy at Al's interface with Al₂O₃, r²SCAN bound the guest too weakly, by 57% of the measured size.", "clean_interface": {"method": "r²SCAN", "surface_cells_of_wire_and_partner": [4, 1], "angle_between_their_shortest_lattice_vectors_deg": 0.0, "wire_strain_percent": 0, "partner_principal_strains_percent": [2.8, 2.8], "wire_thickness_A": 14.3, "partner_thickness_A": 10.9, "wire_atoms_in_a_full_layer": 12, "wire_atoms_added_at_the_interface": 3, "wires_outer_layers": [{"atoms": 3, "spacing_from_the_partners_first_layer_A": 0.12}, {"atoms": 12, "spacing_from_the_partners_first_layer_A": 2.1}], "pairs_across_the_interface": {"Cu-O": {"shortest_A": 1.81, "within_2.38_A": {"pairs_per_nm2": 18.1, "mean_A": 1.93}}, "Cu-Si": {"shortest_A": 2.73, "within_2.92_A": {"pairs_per_nm2": 9.0, "mean_A": 2.76}}}, "work_of_separation_J_m2": 4.25, "parted_face": "The faces keep the interface's own arrangement or number of atoms, so they aren't both perfect.", "work_of_adhesion_against_a_perfect_face_J_m2": 3.77, "work_of_parting_one_layer_within_the_wire_J_m2": 3.17, "bonds_that_the_partners_bare_face_formed_A": {"O-O": [1.61, 1.61, 1.61]}, "found_by": "learned potentials' searches over translations and the number of the wire's atoms, with the lowest forms relaxed in r²SCAN. The orientation and termination were chosen, and the interface was kept sharp."}, "in_the_perfect_crystal": [{"form": "in place of Cu", "r²SCAN": {"site_without_the_guest": {"neighbours": "12 Cu at a mean 2.53 Å", "Voronoi_volume_A3": 11.4}, "guest_to_neighbours_A": {"Cu": [2.66, 2.66, 2.66, 2.66, 2.67, 2.67, 2.67, 2.67, 2.67, 2.67, 2.67, 2.67]}, "guest_Voronoi_volume_A3": 13.4, "largest_move_of_the_host_A": 0.14, "guest_Bader_charge_e": 0.14}}], "at_the_interface": [{"form": "in place of Cu, 1.1 Å from the plane", "such_places_per_nm2": 4.52, "r²SCAN": {"site_without_the_guest": {"neighbours": "1 O at a mean 2.05 Å and 10 Cu at a mean 2.59 Å", "Voronoi_volume_A3": 11.9}, "guest_off_that_site_A": 0.38, "guest_to_neighbours_A": {"O": [2.43, 2.94, 2.99], "Cu": [2.62, 2.64, 2.66, 2.67, 2.68, 2.7, 2.91, 2.95, 3.01, 3.02], "Si": [3.28]}, "guest_Voronoi_volume_A3": 15.4, "largest_move_of_the_host_A": 0.65, "guest_Bader_charge_e": 0.58, "segregation_energy_eV": -1.09}}, {"form": "in place of Cu, 1.0 Å from the plane, towards the SiO2 (the roomiest site)", "such_places_per_nm2": 4.52, "r²SCAN": {"site_without_the_guest": {"neighbours": "2 O at a mean 1.81 Å and 4 Cu at a mean 2.66 Å", "Voronoi_volume_A3": 13.3}, "guest_off_that_site_A": 1.2, "guest_to_neighbours_A": {"O": [2.12, 2.36, 2.36], "Cu": [2.52, 3.05, 3.12]}, "guest_Voronoi_volume_A3": 16.1, "largest_move_of_the_host_A": 0.45, "guest_Bader_charge_e": 1.43, "segregation_energy_eV": -1.08}}, {"form": "in place of Cu, 1.1 Å from the plane", "such_places_per_nm2": 4.52, "r²SCAN": {"site_without_the_guest": {"neighbours": "1 O at a mean 2.03 Å and 10 Cu at a mean 2.58 Å", "Voronoi_volume_A3": 11.7}, "guest_off_that_site_A": 0.44, "guest_to_neighbours_A": {"O": [2.46, 2.88, 2.97], "Cu": [2.64, 2.64, 2.66, 2.67, 2.69, 2.71, 2.94, 2.98, 2.99, 3.02], "Si": [3.29]}, "guest_Voronoi_volume_A3": 15.5, "largest_move_of_the_host_A": 0.78, "guest_Bader_charge_e": 0.58, "segregation_energy_eV": -1.07}}, {"form": "in place of Cu, 1.4 Å from the plane", "such_places_per_nm2": 4.52, "r²SCAN": {"site_without_the_guest": {"neighbours": "10 Cu at a mean 2.50 Å and 4 O at a mean 3.39 Å", "Voronoi_volume_A3": 12.8}, "guest_off_that_site_A": 0.48, "guest_to_neighbours_A": {"Cu": [2.57, 2.62, 2.64, 2.7, 2.7, 2.72, 2.77, 2.78, 2.8, 2.85], "O": [2.98, 3.16, 3.3, 3.37]}, "guest_Voronoi_volume_A3": 16.2, "largest_move_of_the_host_A": 0.53, "guest_Bader_charge_e": 0.26, "segregation_energy_eV": -0.98}}, {"form": "in place of Cu, 1.4 Å from the plane", "such_places_per_nm2": 4.52, "r²SCAN": {"site_without_the_guest": {"neighbours": "10 Cu at a mean 2.50 Å and 4 O at a mean 3.39 Å", "Voronoi_volume_A3": 12.9}, "guest_off_that_site_A": 0.46, "guest_to_neighbours_A": {"Cu": [2.57, 2.62, 2.62, 2.7, 2.72, 2.73, 2.77, 2.78, 2.78, 2.84], "O": [2.95, 3.24, 3.3, 3.37]}, "guest_Voronoi_volume_A3": 16.1, "largest_move_of_the_host_A": 0.51, "guest_Bader_charge_e": 0.25, "segregation_energy_eV": -0.96}}, {"form": "interstitial, with an atom of Cu pushed out of its site, 1.0 Å from the plane, towards the SiO2", "such_places_per_nm2": 4.52, "r²SCAN": {"site_without_the_guest": {"neighbours": "2 O at a mean 1.81 Å and 4 Cu at a mean 2.66 Å", "Voronoi_volume_A3": 13.3}, "guest_off_that_site_A": 1.51, "guest_to_neighbours_A": {"O": [2.12, 2.31, 2.38], "Cu": [2.56, 3.07, 3.08]}, "guest_Voronoi_volume_A3": 16.6, "largest_move_of_the_host_but_for_the_pushed_atom_A": 1.02, "guest_Bader_charge_e": 1.46, "segregation_energy_eV": -0.9}}, {"form": "in place of Cu, 3.3 Å from the plane (the tightest site)", "such_places_per_nm2": 4.52, "r²SCAN": {"site_without_the_guest": {"neighbours": "12 Cu at a mean 2.52 Å", "Voronoi_volume_A3": 11.2}, "guest_to_neighbours_A": {"Cu": [2.6, 2.6, 2.6, 2.61, 2.63, 2.63, 2.67, 2.68, 2.68, 2.69, 2.69, 2.76]}, "guest_Voronoi_volume_A3": 13.2, "largest_move_of_the_host_A": 0.22, "guest_Bader_charge_e": 0.19, "segregation_energy_eV": 0.33}}], "lowest_form": {"segregation_energy_eV": {"r²SCAN": -1.09, "PBEsol": -1.14, "RPBE": -0.93}, "agreement": "The methods agree on the sign. In r²SCAN, PBEsol and RPBE the interface binds the guest. They span 0.21 eV, or 18% of the largest."}, "structure": {"about": "The lowest form at the interface, relaxed in r²SCAN, in Å, from the guest outwards. The interface is normal to z.", "cell": [[7.585, 4.379, 0.0], [-7.585, 4.379, 0.0], [0.928, 1.624, 25.148]], "atoms": "Bi 0.00 0.00 0.00; O 0.70 0.28 2.31; Cu -1.25 2.27 -0.40; Cu -2.57 -0.03 -0.61; Cu -1.24 -2.28 -0.58; Cu 1.38 2.23 -0.50; Cu 1.38 -2.27 -0.36; Cu 2.65 -0.03 -0.52; Cu -1.17 0.74 -2.57; O -1.45 1.95 1.65; Cu 0.13 -1.50 -2.54; O 1.01 -2.27 1.66; Cu 1.39 0.72 -2.57; Cu 2.24 1.09 1.72; Si 1.04 -1.20 2.87; Cu -3.08 1.15 1.54; Cu -0.51 -3.26 1.59; Cu -2.41 -1.49 -2.55; Cu 0.11 2.88 -2.51; Cu 2.61 -1.47 -2.53; O -0.09 -1.63 3.95; Cu -3.72 -2.22 -0.34; O -2.59 -0.80 3.40; Cu -3.74 2.19 -0.57; Si -1.50 3.18 2.70; O 2.53 -1.13 3.48; Cu -3.70 0.73 -2.57; O 3.78 2.05 1.65; Cu -1.14 -3.70 -2.54; Cu 3.96 0.73 -2.43; Cu -1.11 -0.76 -4.58; O -0.03 3.48 3.33; Cu 0.15 1.43 -4.59; Cu 1.41 -0.76 -4.60; O -4.57 0.17 1.87; Si -4.03 -1.12 2.70; Si -1.54 -1.25 4.56; Cu -4.98 -0.01 -0.22; Cu 5.13 -0.01 -0.22; O 2.48 2.81 3.83; Cu -2.40 1.45 -4.59; O -2.51 2.81 3.92; Cu 0.16 -2.97 -4.57; Cu 2.70 1.44 -4.54; Si 1.03 3.12 4.50; O 0.53 1.80 5.28; Cu -4.89 -1.45 -2.43; O -1.40 -0.01 5.58; O 5.60 0.09 1.85; Cu -3.65 -0.76 -4.58; Cu 5.18 -1.45 -2.48; Cu -2.37 -2.96 -4.58; Si 3.63 -1.36 4.63; Cu 3.94 -0.75 -4.54; Cu 2.66 -2.95 -4.58; O -2.09 -2.58 5.28; Si -0.48 1.08 6.32; Cu 0.17 -0.05 -6.65; Cu -6.17 0.70 -2.44; O 3.66 -0.08 5.59; Cu -2.35 -0.05 -6.62; Cu -1.09 2.14 -6.64; Cu -1.09 -2.24 -6.62; Cu 1.45 2.15 -6.62; Cu 2.71 -0.04 -6.62; Cu 1.43 -2.23 -6.64; O -4.37 1.69 5.43; O 1.07 -2.20 6.93; O -1.46 2.18 6.96; O 0.42 0.33 7.44; Cu -7.49 -0.03 -0.53; Cu -6.16 -0.77 -4.52; Si 4.54 1.05 6.34; Cu -3.62 -2.23 -6.63; Cu 6.47 -0.78 -4.57; Cu 0.18 -4.44 -6.61; Cu 3.95 -2.23 -6.63; O 3.54 2.13 6.99; Si 0.89 -1.07 8.09; Cu -4.89 -0.05 -6.63; Cu 5.23 -0.05 -6.63; O -6.43 0.00 5.49; Si -5.53 1.03 6.35; Cu -1.08 0.67 -8.69; Cu 1.47 0.67 -8.66; Cu 0.20 -1.53 -8.70; O -4.76 0.26 7.53; Si -1.64 3.32 8.11; Cu -2.33 -1.52 -8.69; O 2.32 -0.84 8.79; Cu 0.20 2.86 -8.69; Si -4.20 -1.12 8.14; Cu 2.72 -1.51 -8.69; O 5.47 0.34 7.45; O -2.75 -0.84 8.80; O -0.23 -1.57 9.14; Cu -3.59 0.67 -8.66; O -0.20 3.55 8.79; Cu -1.06 -3.72 -8.66; Cu 1.45 -3.71 -8.68; Cu 3.98 0.67 -8.68; O 2.32 2.74 9.22; O -2.75 2.81 9.16; Cu -4.86 -1.52 -8.70; Si -1.65 -1.33 9.89; Cu 5.25 -1.52 -8.70; Si 0.87 3.05 9.89; Si 3.40 -1.33 9.89; Cu 0.23 1.37 -10.69; O 0.39 1.73 10.68; Cu -1.05 -0.80 -10.76; Cu 1.50 -0.79 -10.74; Cu -2.32 1.36 -10.77; O -1.47 -0.16 11.02; Cu 0.21 -3.02 -10.78; Cu 2.74 1.36 -10.77; Cu -3.55 -0.79 -10.74; Cu -2.30 -3.01 -10.69; Cu 2.75 -3.01 -10.69; Cu 4.00 -0.80 -10.76; O 3.59 -0.16 11.02; O -4.66 1.73 10.68; O 1.06 4.22 11.02; O 5.45 1.73 10.68; Cu -1.28 1.58 12.05; Cu -6.11 -0.80 -10.76; Cu -0.08 -0.70 12.40; Cu 1.24 -2.80 12.05; Cu 1.24 1.49 12.41; Cu 6.56 -0.79 -10.74; Cu 3.77 1.58 12.05; Cu 2.38 -0.67 12.49; Cu -2.68 -0.67 12.49; Cu -0.15 3.71 12.49; Cu -3.82 1.49 12.41; Cu 2.45 3.67 12.40; Cu 4.98 -0.70 12.40; Cu 6.29 1.49 12.41"}, "run_times": ["relaxations with the learned potential PET-MAD, which propose the guest's sites, 2 runs (108 to 138 atoms): 131 to 410 s each on 16 vCPUs (AMD EPYC, Intel Xeon).", "r²SCAN relaxation, 17 runs (108 to 139 atoms): 102 to 1,498 s each on 8 vCPUs (AMD EPYC, AMD EPYC 9755, Intel Xeon).", "r²SCAN single point, with a search for lower electronic states, in the DFT code, 2 runs (108 to 138 atoms): 44 s each on one H200.", "r²SCAN single point, with a search for lower electronic states, in the DFT code (108 atoms): 44 s on one H100.", "PBEsol stresses of the perfect crystal, for its lattice, in the DFT code (1 atoms): 4 s on 16 vCPUs (AMD EPYC).", "PBEsol single point, with a search for lower electronic states, in the DFT code, 2 runs (108 atoms): 24 to 28 s each on one H200.", "RPBE stresses of the perfect crystal, for its lattice, in the DFT code (1 atoms): 5 s on 16 vCPUs (AMD EPYC).", "RPBE single point, with a search for lower electronic states, in the DFT code, 3 runs (108 to 138 atoms): 30 to 33 s each on one H200.", "r²SCAN single point, with a search for lower electronic states, in the DFT code, 7 runs (138 to 139 atoms): 762 to 2,160 s each on 16 vCPUs (AMD EPYC 9755, Intel Xeon).", "PBEsol single point, with a search for lower electronic states, in the DFT code (138 atoms): 641 s on 16 vCPUs (Intel Xeon).", "PBEsol single point, with a search for lower electronic states, in the DFT code (138 atoms): 28 s on one H100.", "RPBE single point, with a search for lower electronic states, in the DFT code (138 atoms): 765 s on 16 vCPUs (AMD EPYC 9755)."]}